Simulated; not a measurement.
{"property": "migration barrier of a dopant or an impurity", "host": "NiSi2", "host_structure": "fluorite-type", "guest": "Mg", "defect": "Mg on a site of Ni, paired with a vacancy of Ni", "definition": "The highest point of the lowest path that was found on which the guest can travel without end in at least one direction, counted from the defect's lowest form (a form is a relaxed local minimum). As for diffusion in equilibrium, the path needn't pass through that form, though a guest that starts there has to get out of it first. In r²SCAN that form isn't the plain pair here, but the same atoms rearranged: Mg 0.3 Å from a site of Si, with a site of Ni empty 2.3 Å from its own, and a host atom on another element's site. Only paths on which the vacancy stays within 5.3 Å of the guest's site count, so the path has any way that the vacancy needs round the guest as well as their exchange. At most one host atom may be on a site of another element, and it has to stay near the guest. It leaves out the energy to form the vacancy.", "method": "Plane-wave PAW DFT in our DFT code, on the host's r²SCAN lattice, with the supercell fixed and all atoms free. Forms were relaxed from many starts and joined by climbing-image elastic bands, in r²SCAN at 420 eV, in 96 sites with 2×2×2 k-points. In all it took 42 relaxations and 53 bands in r²SCAN. r²SCAN's barrier is from single points on the deciding structures, at 520 eV with 4×4×4 k-points. It has no spin polarisation. There is no zero-point, thermal, spin–orbit or added dispersion term.", "known_errors": "r²SCAN missed 10 measured activation energies of solutes in Cu and Al by 0.23 eV on average (at worst 0.56 too low). No other host was checked. The search can miss a lower form or path. A second one, with other random starts and twice the effort, moved 3 of 97 barriers by over 0.1 eV. VASP, on the same structures, came within 0.02 eV of 18 r²SCAN barriers of closed-shell defects in hosts with a gap, on average, and 0.11 at worst.", "doubts": ["Some of these results are doubtful; see the notes after them."], "migration_barrier_eV": {"r2SCAN": 3.9}, "r2SCAN_barrier_is_for_travel": "in all three dimensions", "directions": {"about": "These are r²SCAN's as relaxed, and those by extent count from form A. Directions and planes are in the conventional cell, and stand for their equivalents, which together may span more dimensions than one path does. All but the lowest had a lighter search, and so are upper bounds.", "r2SCAN_barriers_by_extent_of_travel_eV": {"in all three dimensions": 3.81}, "r2SCAN_top_of_the_lowest_path_over_the_lowest_pair_with_no_antisite_eV": 2.14}, "path": {"about": "Structures and energies here are r²SCAN's as relaxed, before the final single points, and energies count from form A. A letter stands for all of a form's copies by symmetry, and a hop may be taken either way. Up to five of the lowest forms are listed, with those on the path. Other atoms than those named may lie well off their sites.", "forms": {"A": {"r2SCAN_energy_eV": 0.0, "is": "Mg 0.3 Å from a site of Si, with a site of Ni empty 2.3 Å from its own, and a host atom on another element's site. Nearest to the guest are 2 Ni at 2.53 Å and 7 Si at 2.59 to 2.90 Å."}, "B": {"r2SCAN_energy_eV": 1.67, "is": "Mg on a site of Ni, with a site of Ni empty 3.8 Å from its own. Nearest to the guest are 8 Si at 2.51 to 2.56 Å."}, "C": {"r2SCAN_energy_eV": 2.37, "is": "Mg on a site of Ni, with a site of Si empty 4.5 Å from its own, and a host atom on another element's site. Nearest to the guest are 8 Si at 2.49 to 2.55 Å."}, "D": {"r2SCAN_energy_eV": 2.73, "is": "Mg between the sites, which leaves two sites empty, 3.8 Å apart. Nearest to the guest are 8 Si at 2.49 to 2.51 Å and at least 4 Ni at 2.64 to 2.75 Å."}, "E": {"r2SCAN_energy_eV": 2.84, "is": "Mg on a site of Si, with a site of Ni empty 2.3 Å from its own, and a host atom on another element's site. Nearest to the guest are 2 Ni at 2.48 to 2.58 Å and 7 Si at 2.52 to 2.87 Å."}, "F": {"r2SCAN_energy_eV": 2.92, "is": "Mg 0.3 Å from a site of Si, with a site of Ni empty 2.3 Å from its own, and a host atom on another element's site. Nearest to the guest are 7 Si at 2.52 to 2.94 Å and 2 Ni at 2.56 to 2.72 Å."}, "G": {"r2SCAN_energy_eV": 3.0, "is": "Mg 0.5 Å from a site of Si, with a site of Ni empty 2.3 Å from its own, and a host atom on another element's site. Nearest to the guest are 6 Si at 2.48 to 2.97 Å and 2 Ni at 2.51 to 2.61 Å."}}, "hops": [{"hop": 1, "between": ["D", "A"], "largest_moves": "Si by 2.4 Å and Mg by 2.2 Å", "r2SCAN_energies_along_it_eV": [2.73, 2.91, 3.23, 2.74, 2.18, 2.04, 1.38, 0.39, 0.0]}, {"hop": 2, "between": ["A", "G"], "largest_moves": "Si by 2.2 Å, Si by 2.1 Å, Ni by 2.0 Å and Mg by 0.6 Å", "r2SCAN_energies_along_it_eV": [0.0, 0.87, 2.92, 3.64, 3.66, 3.81, 3.63, 3.12, 3.0], "is_the_highest": true}, {"hop": 3, "between": ["G", "F"], "largest_moves": "Ni by 1.1 Å", "r2SCAN_energies_along_it_eV": [3.0, 3.08, 3.19, 3.03, 2.92]}, {"hop": 4, "between": ["F", "A"], "largest_moves": "Ni by 2.8 Å", "r2SCAN_energies_along_it_eV": [2.92, 3.04, 3.34, 3.75, 3.17, 1.43, 0.24, 0.0]}], "a_sequence_of_hops_that_repeats": [1, 1, 2, 3, 4], "at_the_highest_saddle": "Nearest to the guest are 2 Ni at 2.44 to 2.61 Å, 6 Si at 2.45 to 2.78 Å and 1 Si at 3.01 Å."}, "r2SCAN_as_relaxed_by_sites_in_the_supercell_eV": {"96": 3.81}, "structures": {"about": "The cells are the host's r²SCAN ones. The atoms are those within 4.5 Å of the guest, in Å from it, as r²SCAN relaxed them. The saddle needn't lie beside the lowest form.", "space_group": "Fm-3m (225)", "conventional_cell_ang": [[5.386, 0.0, 0.0], [0.0, 5.386, 0.0], [0.0, 0.0, 5.386]], "supercell_ang": [[0.0, 0.0, 10.772], [10.772, 0.0, 0.0], [0.0, 10.772, 0.0]], "lowest_form": ["Mg 0.00 0.00 0.00", "Ni 1.24 -1.58 1.54", "Ni -1.59 1.24 1.54", "Si -0.22 2.58 0.16", "Si 2.58 -0.22 0.16", "Si -1.61 -1.61 -1.28", "Si -0.13 -0.13 -2.63", "Si -0.20 -0.20 2.80", "Si -2.89 -0.14 0.20", "Si -0.14 -2.89 0.20", "Si 2.36 2.36 0.10", "Si 2.42 -0.17 -2.48", "Si -0.17 2.42 -2.48", "Si 2.51 -0.20 2.86", "Si -0.20 2.51 2.86", "Si 2.50 -2.93 0.14", "Si -2.93 2.50 0.14", "Si -2.99 -0.16 -2.66", "Si -0.16 -2.99 -2.66", "Si -0.19 -2.89 2.83", "Si -2.90 -0.19 2.83", "Si 2.39 2.39 -2.49", "Si -3.00 -3.00 0.16", "Ni 1.15 3.86 1.51", "Ni 3.86 1.15 1.51", "Ni 3.84 -1.57 -1.22", "Ni -1.57 3.84 -1.22", "Ni -1.56 1.15 -3.94", "Ni 1.15 -1.56 -3.94", "Ni 1.14 1.14 4.19"], "highest_saddle": ["Mg 0.00 0.00 0.00", "Ni -1.42 1.98 -0.06", "Si 0.24 -2.38 0.53", "Si 0.11 0.58 -2.44", "Si 0.85 -0.13 2.46", "Ni 1.49 1.89 -1.01", "Si -2.71 0.23 0.41", "Si -0.94 1.55 2.10", "Si 2.69 0.50 0.52", "Si 0.09 -2.16 -2.09", "Si 0.31 3.25 0.43", "Si -2.46 0.46 -2.20", "Si -2.55 -2.16 0.48", "Si 2.74 -2.20 0.59", "Si 2.84 0.47 -2.21", "Si -2.49 -2.12 -2.15", "Ni 1.47 -0.89 -3.55", "Si 0.05 -2.20 3.28", "Si 0.09 3.22 -2.29", "Ni 1.52 -3.66 -0.89", "Ni -1.22 -3.54 1.83", "Si 2.81 -2.22 -2.19", "Si -2.62 0.40 3.29", "Si 2.82 3.17 0.45", "Ni 4.11 -0.87 -0.79", "Ni -1.28 1.91 -3.67", "Ni -3.88 1.83 -0.84", "Si 2.89 0.55 3.28", "Si -2.82 3.40 0.65"]}, "notes_on_the_results": {"doubts": ["In r²SCAN the search met a form with two or more host atoms on other elements' sites, 2.6 eV under the path's top. It doesn't follow such forms, and a path through them could be lower.", "The r²SCAN search in 96 sites also met a path whose top is at only about 3.5 eV. It isn't counted, since it has a dip that relaxes to a form in which the empty site is further from the guest, or the host further rearranged. The real barrier could be that low."]}, "warnings_in_any_run_including_those_set_aside": {"cutoff_below_recommended": "The cutoff of 420 eV is below the recommended 500 eV.", "neb_end_point": "The last end point is at least 0.507 eV higher than another geometry on the same side of the energy maximum, so the barrier from this end point is underestimated.", "barrier_in_doubt": "The path is highest at an end point, so it has no barrier, to the accuracy of force_tolerance."}, "run_times": ["a stretch of the search, which is many r²SCAN relaxations and elastic bands, in our DFT code, 5 runs (95 atoms): 2,733 to 7,656 s each on 16 vCPUs (AMD EPYC).", "r²SCAN single point, at the higher cutoff and on the finer mesh, in our DFT code, 5 runs (95 atoms): 179 to 197 s each on 16 vCPUs (AMD EPYC)."]}